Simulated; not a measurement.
{"formula": "AuSn", "space_group": "Fm-3m", "property": "electron–phonon coupling and superconductivity", "method": {"name": "An attempt at harmonic phonons and their coupling to the electrons by linear response in PBEsol, with spin–orbit coupling, and then at the isotropic Eliashberg equations, with an assumed μ* of 0.13, the conventional value (arXiv:cond-mat/9604124), which we take at the phonons' root mean square energy", "program": "dft"}, "notes": ["The second relaxation has no spin–orbit coupling.", "It's in PBEsol since we don't run r²SCAN's linear response with spin–orbit coupling."], "caution": "Some of these results are doubtful; see the notes after them.", "structure": {"cell": {"a": 5.692}, "sites": [["Au", "4a", 0, 0, 0], ["Sn", "4b", 0.5, 0.5, 0.5]], "relaxed_in": "r²SCAN", "starting_structure": "a calculated one from the Open Quantum Materials Database"}, "values": {"electron_phonon_coupling_lambda": null, "superconducting_temperature_K": null}, "ground_state": {"method": "r²SCAN", "program": "dft", "energy_above_hull_meV_per_atom": 43, "magnetic_order": "none"}, "notes_on_the_results": {"notes": ["No value is given. Its phonons are all real on one set of meshes, but weren't settled on earlier ones, and no wider mesh has confirmed them. There were 5 runs, in which the phonons' mesh, the k-points and the Fermi surface's mesh stood for supercells of the following widths. At 12, 36 and 96 Å, the softest phonons depended much on their interpolation, and λ was 0.95. At 16, 32 and 112 Å, some phonons came out imaginary between the calculated wavevectors, and λ was 0.85. At 20, 40 and 112 Å, some phonons came out imaginary between the calculated wavevectors, and λ was 0.87. At 24, 48 and 112 Å, some phonons came out imaginary between the calculated wavevectors. At 28, 56 and 112 Å, the softest phonons depended much on their interpolation, and λ was 1.07. No larger mesh was tried, by our limits on a calculation's memory and time.", "The run's numbers follow all the same. They may be far off.", "The DFT code relaxed the crystal again in PBEsol, where its volume is 2.3% smaller. Linear response gave its harmonic phonons and their coupling to the electrons, with spin–orbit coupling, on a mesh that stands for a supercell 28 Å wide. The electrons' smearing of 0.4 eV, with which the phonons were calculated, can hide a weak charge-density wave. For the sums over the Fermi surface, the phonons and their coupling were interpolated onto a much denser mesh.", "Coupling: λ = 1.07, with 0.46 states per eV per atom at PBEsol's Fermi level. The phonons that couple have a logarithmic mean of 3.0 meV and a root mean square of 7.2 meV, so λ⟨ω²⟩ = 55 meV². That product goes inversely as the mass of the atoms that move, so it weighs light atoms most, and compares the strength of scattering only between crystals of like masses. The highest phonon is 16.6 meV.", "Phonons under 4.2 meV give half of λ. By wavevector, the 29% of the zone that couples most strongly gives half. The three lowest of the 6 branches give 84%. By the atoms that move, Au gives 0.62 and Sn gives 0.45.", "Transition: the isotropic Eliashberg equations give 2.7 K with an assumed repulsion of μ* = 0.13 at the phonons' root mean square energy, 3.4 K with 0.10 and 2.1 K with 0.16. McMillan's formula gives 2.3 K, and Allen and Dynes's 2.5 K.", "The anisotropic equations, which let the gap vary over the Fermi surface as it can in a clean crystal, and follow the density of states away from the Fermi level, give 2.7 K. At a quarter of that temperature, the middle 90% of the states at the Fermi level have gaps of 0.37 to 0.49 meV, a spread of 26% of their mean.", "The coupling makes the electrons 1 + λ = 2.07 times as heavy, and with that their heat capacity over the temperature is γ = 4.51 mJ/(mol K²) per formula unit. The bands alone give a plasma energy of E = 9.7 eV and a Fermi speed of v = 1.32 × 10⁶ m/s, in the mean over directions. Without defects, the London penetration depth is then ħc√(1 + λ)/E = 29 nm. Mitrović's fit gives a superconducting gap of Δ = 0.468 meV for the isotropic transition, and so a coherence length of ħv/(πΔ(1 + λ)) = 285 nm.", "With an eighth of the points on the mesh for the Fermi surface, λ comes out within 1%, and the transition within 0.1 K. The full mesh's density of states is within 3% of the converged one. These numbers are from the run at 28, 56 and 112 Å. Plainly interpolated, some phonons would be imaginary, and only their correction on a finer mesh of k-points makes them real, so λ is rougher than usual.", "The remaining notes are on the crystal's structure and ground state.", "The crystal lies 43 meV per atom above another structure of this formula, a measured one (COD 1510301) in space group P6_3/mmc."], "on_the_method": {"known_error": "In our tests on 11 heavy superconductors it gave 0.4 to 3.4 times the measured transition temperatures, and typically 0.8 times. Those runs had passed the checks that this one failed."}}, "run_times": {"this_property": ["PBEsol single point (2 atoms, 6×6×6 k-mesh): 4 s on 4 vCPUs (Intel Xeon).", "PBEsol relaxation, 2 runs (2 atoms, 4 steps): 7 s (2,000 k-points) and 10 s (17×17×17 k-mesh) on 4 vCPUs (Intel Xeon).", "PBEsol+SOC DFPT electron–phonon coupling with its ground state, Boltzmann resistivity and Eliashberg equations (2 atoms, 9×9×9 k-mesh, 3×3×3 q-mesh, 24×24×24 fine k- and q-mesh): 5.0 min on 16 vCPUs (AMD EPYC).", "PBEsol+SOC DFPT electron–phonon coupling with its ground state, Boltzmann resistivity and Eliashberg equations, 3 runs (2 atoms, 28×28×28 fine k- and q-mesh): from 2.2 min (8×8×8 k-mesh, 4×4×4 q-mesh) to 10 min (14×14×14 k-mesh, 7×7×7 q-mesh) on 60 vCPUs (AMD EPYC), summing to 15 min.", "PBEsol+SOC DFPT electron–phonon coupling with its ground state, Boltzmann resistivity and Eliashberg equations, completed despite an imaginary phonon (2 atoms, 12×12×12 k-mesh, 6×6×6 q-mesh, 28×28×28 fine k- and q-mesh): 4.6 min on 60 vCPUs (AMD EPYC).", "Together these used 21 vCPU-hours."]}}